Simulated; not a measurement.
{"formula": "La3Ir3Si", "space_group": "C2/m", "property": "Bader charges", "method": {"name": "r²SCAN, with Bader's analysis of the density", "program": "our DFT code", "known_error": "In our tests on over 100 crystals, our DFT code's and VASP's mean charges of an element differed by 0.01 e in the median, and by about 0.3 e at most, in perchlorates, where our DFT code's match a calculation with all the electrons."}, "notes": ["Sites are numbered by element in the order of the structure's list, and are given only where an element's atoms differ by 0.05 e or more.", "A Bader charge is not an oxidation state: in a salt it's usually smaller, and in an alloy it also counts how the atoms share the space.", "Our own script averages the atoms' charges, and gives any maximum of the density on a bond between two like atoms of a non-metal or metalloid to those atoms.", "Electrons between the atoms, as in an electride, count as an atom's unless the density has a maximum there.", "The values leave out spin–orbit coupling."], "structure": {"cell": {"a": 11.155, "b": 4.151, "c": 14.853, "beta": 110.18}, "sites": [["La", "4i", 0.0128, 0, 0.38], ["La", "4i", 0.1056, 0, 0.9264], ["La", "4i", 0.2336, 0, 0.2176], ["Ir", "4i", 0.3055, 0, 0.4566], ["Ir", "4i", 0.377, 0, 0.925], ["Ir", "4i", 0.4571, 0, 0.758], ["Si", "4i", 0.2721, 0, 0.6116]], "relaxed_in": "r²SCAN", "starting_structure": "a calculated one from the Alexandria database"}, "values": {"mean_charges_e": {"La": 1.43, "Ir": -1.73, "Si": 0.89}, "charges_of_unlike_sites_e": {"La1": 1.5, "La2": 1.39, "La3": 1.4, "Ir1": -1.89, "Ir2": -1.54, "Ir3": -1.76}, "mean_basin_volumes_Å3": {"La": 22.0, "Ir": 27.7, "Si": 12.3}}, "ground_state": {"method": "r²SCAN", "program": "our DFT code", "energy_above_hull_meV_per_atom": 65, "magnetic_order": "none"}, "run_times": {"this_property": ["Our DFT code, r²SCAN single point with Bader charges (14 atoms, 288 k-points): 26 s on 16 vCPUs (AMD EPYC)."]}}